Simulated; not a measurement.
{"formula": "Cs3Re2NCl10", "space_group": "I4/mmm", "property": "Bader charges", "method": {"name": "r²SCAN+rVV10, with Bader's analysis of the density", "program": "our DFT code", "known_error": "In our tests on over 100 crystals, our DFT code's and VASP's mean charges of an element differed by 0.01 e in the median, and by about 0.3 e at most, in perchlorates, where our DFT code's match a calculation with all the electrons."}, "notes": ["Sites are numbered by element in the order of the structure's list, and are given only where an element's atoms differ by 0.05 e or more.", "A Bader charge is not an oxidation state: in a salt it's usually smaller, and in an alloy it also counts how the atoms share the space.", "Our own script averages the atoms' charges, and gives any maximum of the density on a bond between two like atoms of a non-metal or metalloid to those atoms.", "The values leave out spin–orbit coupling.", "The remaining notes are on the crystal's structure and ground state.", "Without a U, the gap in r²SCAN+rVV10 of a compound with moments on an open d shell can be several times too narrow.", "With spin–orbit coupling a gap in r²SCAN+rVV10 is usually too narrow, so it needn't be nearer the real one than the gap without.", "The magnetic orders were compared without spin–orbit coupling, which is strong on Re, and can change which is lowest.", "r²SCAN+rVV10 can choose the wrong magnetic order, or give one to a crystal that really has none."], "caution": "The crystal's structure or ground state is in some doubt; see the notes after the results.", "values": {"mean_charges_e": {"Cs": 0.88, "Re": 2.04, "N": -0.88, "Cl": -0.59}, "charges_of_unlike_sites_e": {"Cl1": -0.66, "Cl2": -0.57}, "mean_basin_volumes_Å3": {"Cs": 35.9, "Re": 12.5, "N": 13.7, "Cl": 30.8}}, "structure": {"cell": {"a": 7.367, "c": 17.412}, "sites": [["Cs", "2a", 0, 0, 0], ["Cs", "4d", 0, 0.5, 0.25], ["Re", "4e", 0, 0, 0.3969], ["N", "2b", 0, 0, 0.5], ["Cl", "4e", 0, 0, 0.2551], ["Cl", "16m", 0.2258, 0.2258, 0.3893]], "relaxed_in": "r²SCAN+rVV10", "starting_structure": "a calculated one, made by putting other elements into a structure from the Materials Project or the Crystallography Open Database and relaxing it with the learned potential PET-OMat"}, "ground_state": {"method": "r²SCAN+rVV10", "program": "our DFT code", "energy_above_hull_meV_per_atom": 14, "magnetic_order": "antiferromagnetic"}, "notes_on_the_results": {"notes": ["The basins leave out 4% of the cell, where the density is under 0.001 electrons per bohr³.", "The remaining notes are on the crystal's structure and ground state.", "The ground state's band edges weren't searched for again with spin–orbit coupling, so its gap with that may be too wide."]}, "run_times": {"this_property": ["Our DFT code, r²SCAN+rVV10 single point with Bader charges (32 atoms, 64 k-points, spin-polarised): 72 s on 16 vCPUs (Intel Xeon)."]}}